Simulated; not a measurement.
{"formula": "Tl2CdCoF6", "space_group": "P2/m", "property": "refractive index and optical absorption", "method": {"name": "r²SCAN+U by independent particles, moved to HSE06's gap, without excitons, local fields, phonons or spin–orbit coupling", "program": "dft", "known_error": "We have no test on magnets, and in our tests on 54 other crystals with direct gaps over 1.2 eV, it missed the refractive index measured below the gap by 3% on average."}, "notes": ["In a magnet one shift for all transitions is crude, and those within an ion's own shell, which colour many such crystals, are missing. If p, d or f levels of Tl form a band edge, spin–orbit coupling mixes them, which can brighten a weak or forbidden transition, though not one that parity forbids, and can shrink the spread between polarisations.", "Spin–orbit coupling, which is left out, narrows the band gap by an estimated 0.13 eV, and may move the onsets by as much.", "The onsets share the error of HSE06's gap. In our tests on 44 magnetic insulators of 3d metals, HSE06 missed the measured gap, mostly an edge of absorption, by 0.7 eV on average, and was usually too wide.", "The remaining notes are on the crystal's structure and ground state.", "In our tests on five chlorides and bromides, the gap in r²SCAN with a U was up to 1.5 eV too narrow. We have tested no fluoride, whose gap may be several eV too narrow.", "With spin–orbit coupling a gap in r²SCAN+U is usually too narrow, so it needn't be nearer the real one than the gap without.", "r²SCAN+U can choose the wrong magnetic order, or give one to a crystal that really has none.", "With a U, an order of the d orbitals can distort a crystal far more than it really does."], "values": {"refractive_index_at_long_wavelengths": 1.8, "electronic_permittivity": 3.22, "refractive_index_at_589_nm": 1.83, "birefringence_at_long_wavelengths": 0.003, "birefringence_at_589_nm": 0.003, "abbe_number": 33, "onset_of_direct_absorption_at_1_per_μm_eV": 4.8, "onset_above_band_gap_eV": 1.07, "onset_of_direct_absorption_at_10_per_μm_eV": 5.42, "direct_absorption_at_589_nm_per_μm": 0, "efficiency_of_an_ideal_solar_cell_0.5_μm_thick_by_direct_absorption_percent": 0.0}, "structure": {"cell": {"a": 4.303, "b": 6.023, "c": 6.015, "beta": 90.07}, "sites": [["Tl", "1a", 0, 0, 0], ["Tl", "1f", 0, 0.5, 0.5], ["Cd", "1e", 0.5, 0.5, 0], ["Co", "1g", 0.5, 0, 0.5], ["F", "1b", 0, 0.5, 0], ["F", "1c", 0, 0, 0.5], ["F", "4o", 0.4961, 0.2384, 0.7376]], "relaxed_in": "r²SCAN+U (U = 2.3 eV on Co)", "starting_structure": "a calculated one, made by putting other elements into a structure from the Materials Project or the Crystallography Open Database and relaxing it with the learned potential PET-OMat"}, "ground_state": {"method": "r²SCAN+U", "program": "dft", "energy_above_hull_meV_per_atom": 4, "magnetic_order": "antiferromagnetic"}, "notes_on_the_results": {"notes": ["Every transition is moved up by 0.72 eV, which makes the least direct gap 3.78 eV, as in HSE06. The band gap in HSE06 is 3.73 eV, and without phonons nothing is absorbed between the two.", "The transition across r²SCAN+U's least direct gap is forbidden or nearly so: its Kane energy 2|p|²/m is under 0.01 eV. The first transition at that point whose mean Kane energy is 1 eV or more lies 1.05 eV higher.", "Direct absorption that is under 1 per μm, but can still matter in a thick piece, begins at the least direct gap of 3.78 eV.", "Some polarisation reaches 1 per μm at 4.76 eV, and at 5.00 eV all of them do, a spread of 0.24 eV. The first polarisation lies along b and the last nearly perpendicular to the bc plane, 90° apart.", "Up to 11 eV, the mean ε₂, smoothed by 0.1 eV, has peaks of 4.1 at 7.1 eV and 4.3 at 9.2 eV.", "The remaining notes are on the crystal's structure and ground state.", "The crystal's structure is within 0.1 Å of space group P4/mmm.", "The crystal's relaxation began in space group P4/mmm with 10 atoms in the primitive cell, and didn't keep that symmetry."]}, "run_times": {"this_property": ["HSE06 single point with band energies (20 atoms, 3×3×3 k-mesh, bands at 5 k-points, spin-polarised): 2.9 min on 16 vCPUs (Intel Xeon).", "r²SCAN+U single point with independent-particle optics (20 atoms, 108 k-points, 180 bands, k·p interpolation between the k-points, spin-polarised): 2.9 min on 16 vCPUs (Intel Xeon).", "r²SCAN+U single point with independent-particle optics (20 atoms, 108 k-points, 1 k-point for the optics, 43 empty bands, spin-polarised): 53 s on 16 vCPUs (Intel Xeon).", "Together these used 1.8 vCPU-hours."]}}